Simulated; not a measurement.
{"formula": "Sr2SnSe3", "space_group": "Immm", "property": "infrared spectrum", "method": {"name": "r²SCAN+rVV10, from the harmonic vibrations at Γ and the Born charges, with the response to a field in r²SCAN", "program": "dft", "known_error": "In our tests of r²SCAN on 200 measured infrared and Raman lines of 41 crystals, half of the frequencies were within 1.6% and nine in ten within 7%, soft ones worst, but no intensity was compared with a measurement."}, "notes": ["By symmetry, the optical modes are 2Ag + 2B2g + 2B3g, seen in Raman spectra alone; and 3B1u + 3B2u + 3B3u, seen in infrared spectra alone.", "Only a few kinds of bond are examined in naming a mode's motion, so it may also stretch others.", "The lines are at their harmonic, transverse frequencies, and a negative one is imaginary. Stability away from Γ wasn't calculated. Intensities are areas, averaged over directions and for a mole of the formula as it's written. A relative one has the largest as 100, and is null where symmetry forbids the line. Brackets give the direction of the field that is absorbed. Only the main shares of the kinetic energy are given.", "The values leave out spin–orbit coupling.", "The remaining notes are on the crystal's structure and ground state.", "The gap in r²SCAN+rVV10 is typically 20 to 30% too narrow, by our tests."], "caution": "Some of these results are doubtful; see the notes after them.", "values": {"infrared_active_lines": 9, "strongest_line_cm-1": null, "as_calculated_for_the_unstable_structure": {"strongest_line_cm-1": null, "its_intensity_km_per_mol": null, "total_intensity_km_per_mol": 2020, "highest_polar_longitudinal_frequency_cm-1": 199, "lines": [{"frequency_cm-1": -80, "symmetry": "B2u (∥ b)", "relative_intensity": 100, "raman_active": false, "kinetic_energy": "Se 65%, Sn 35%"}, {"frequency_cm-1": 24, "symmetry": "B3u (∥ a)", "relative_intensity": 40, "raman_active": false, "kinetic_energy": "Sn 76%, Se 17%"}, {"frequency_cm-1": 74, "symmetry": "B2u (∥ b)", "relative_intensity": 0, "raman_active": false, "kinetic_energy": "Sn 42%, Se 35%, Sr 23%"}, {"frequency_cm-1": 87, "symmetry": "B3g", "relative_intensity": null, "raman_active": true, "kinetic_energy": "Sr 53%, Se 47%"}, {"frequency_cm-1": 95, "symmetry": "B2g", "relative_intensity": null, "raman_active": true, "kinetic_energy": "Sr 61%, Se 39%"}, {"frequency_cm-1": 100, "symmetry": "B3u (∥ a)", "relative_intensity": 21, "raman_active": false, "kinetic_energy": "Se 76%, Sr 22%"}, {"frequency_cm-1": 100, "symmetry": "B1u (∥ c)", "relative_intensity": 44, "raman_active": false, "kinetic_energy": "Sn 64%, Se 36%"}, {"frequency_cm-1": 116, "symmetry": "B1u (∥ c)", "relative_intensity": 14, "raman_active": false, "kinetic_energy": "Se 52%, Sr 35%"}, {"frequency_cm-1": 124, "symmetry": "Ag", "relative_intensity": null, "raman_active": true, "kinetic_energy": "Se 58%, Sr 42%"}, {"frequency_cm-1": 128, "symmetry": "B2g", "relative_intensity": null, "raman_active": true, "kinetic_energy": "Se 61%, Sr 39%", "motion": "stretches Sr–Se"}, {"frequency_cm-1": 147, "symmetry": "Ag", "relative_intensity": null, "raman_active": true, "kinetic_energy": "Sr 58%, Se 42%", "motion": "stretches Sr–Se"}, {"frequency_cm-1": 148, "symmetry": "B3u (∥ a)", "relative_intensity": 36, "raman_active": false, "kinetic_energy": "Se 62%, Sr 37%", "motion": "stretches Sr–Se"}, {"frequency_cm-1": 155, "symmetry": "B1u (∥ c)", "relative_intensity": 24, "raman_active": false, "kinetic_energy": "Se 68%, Sr 32%", "motion": "stretches Sr–Se"}, {"frequency_cm-1": 159, "symmetry": "B2u (∥ b)", "relative_intensity": 35, "raman_active": false, "kinetic_energy": "Se 55%, Sr 44%", "motion": "stretches Sr–Se"}, {"frequency_cm-1": 164, "symmetry": "B3g", "relative_intensity": null, "raman_active": true, "kinetic_energy": "Se 53%, Sr 47%", "motion": "stretches Sr–Se"}]}}, "structure": {"cell": {"a": 4.367, "b": 6.161, "c": 13.13}, "sites": [["Sr", "4i", 0, 0, 0.3341], ["Sn", "2a", 0, 0, 0], ["Se", "2d", 0.5, 0, 0.5], ["Se", "4j", 0.5, 0, 0.1638]], "relaxed_in": "r²SCAN+rVV10", "starting_structure": "a calculated one from the Alexandria database"}, "ground_state": {"method": "r²SCAN+rVV10", "program": "dft", "energy_above_hull_meV_per_atom": 38, "magnetic_order": "none"}, "notes_on_the_results": {"notes": ["The mode at 80i cm⁻¹ would give the strongest line if its frequency were real. No line or strength counts as a value, since the structure is unstable.", "The Born charges, as means over directions and each element's atoms, are 2.30 for Sr, 4.44 for Sn and −3.01 for Se. A line's dipole needn't follow from the mean Born charges, since their principal values run from 3.24 to 5.54 for Sn and from −5.87 to −1.94 for Se.", "An imaginary frequency means that in r²SCAN+rVV10 the crystal would distort along that vibration. Moving the atoms along the vibration at 80i cm⁻¹ would lower the space group to Imm2."]}, "run_times": {"this_property": ["r²SCAN+rVV10 finite-difference Γ-point phonons with their ground state (6 atoms, 72 k-points): 17 s on 16 vCPUs (AMD EPYC).", "r²SCAN DFPT permittivity and Born charges with their ground state (6 atoms, 72 k-points, 243-point k-mesh for the density and further k-points of its own for the field's response): 3.2 min on 4 vCPUs (AMD EPYC).", "Together these used 17 vCPU-minutes."]}}